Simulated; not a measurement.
{"formula": "LaSbSe", "space_group": "Imm2", "property": "band gap", "method": {"name": "HSE06, without phonons or spin–orbit coupling, but for the values that name the coupling", "program": "dft", "known_error": "In our tests HSE06 closed several narrow gaps, of up to 0.3 eV, and an optical one of 0.75 eV. A zero can also be false where the real crystal has a lower symmetry."}, "notes": ["The calculation keeps the crystal's symmetry, so it could miss a gap that needs orbitals or charges to order, or atoms to pair."], "caution": "The crystal's structure or ground state is in some doubt; see the notes after the results.", "structure": {"cell": {"a": 4.252, "b": 18.529, "c": 4.256}, "sites": [["La", "4d", 0, 0.149, 0], ["Sb", "2a", 0, 0, 0.498], ["Sb", "2b", 0, 0.5, 0.5138], ["Se", "4d", 0, 0.3142, 0.0005]], "relaxed_in": "r²SCAN+rVV10", "starting_structure": "a calculated one from the Alexandria database"}, "values": {"band_gap_eV": 0.0, "band_gap_with_spin_orbit_eV": 0.0}, "ground_state": {"method": "r²SCAN+rVV10", "program": "dft", "energy_above_hull_meV_per_atom": 20, "band_gap_eV": 0.0, "band_gap_with_spin_orbit_eV": 0.0, "magnetic_order": "none"}, "notes_on_the_results": {"notes": ["The valence and conduction bands overlap, by at least 0.06 eV.", "When HSE06 is made self-consistent with spin–orbit coupling, any gap is still under 0.05 eV.", "The remaining notes are on the crystal's structure and ground state.", "The crystal lies 20 meV per atom above another structure of this formula, one built by analogy with a form of CeSbSe, in space group P4/nmm.", "The ground state's bands, in r²SCAN+rVV10, touch or overlap only slightly, and that functional can close a real gap."]}, "run_times": {"this_property": ["HSE06 single point with band energies (6 atoms, 147 k-points, bands at 14 k-points): 29 s on 16 vCPUs (AMD EPYC).", "HSE06+SOC single point with band energies (6 atoms, 147 k-points, bands at 3 k-points): 4.0 min on 16 vCPUs (AMD EPYC).", "Together these used 71 vCPU-minutes."]}}